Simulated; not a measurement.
{"formula": "HfZr9Al2", "space_group": "P4/mmm", "property": "plasma frequency and Fermi velocity", "method": {"name": "r²SCAN", "program": "The DFT code and BoltzTraP2 26.3.1", "known_error": "In our tests on 28 metals, its plasma frequencies missed the measured ones by 13% in the median and were mostly too high, most of all in the magnets Fe and FeSn, at 1.7 and 2.6 times the measured."}, "notes": ["BoltzTraP2 interpolated the bands from 1320 irreducible k-points. The sums over the Fermi surface are at 300 K, without spin–orbit coupling. The plasma frequency is Drude's, unscreened. All electrons are taken to have one mean free path λ, which isn't calculated. Correlations that make electrons heavier are left out."], "structure": {"cell": {"a": 4.429, "c": 13.318}, "sites": [["Hf", "1a", 0, 0, 0], ["Zr", "1c", 0.5, 0.5, 0], ["Zr", "2e", 0, 0.5, 0.5], ["Zr", "2h", 0.5, 0.5, 0.3388], ["Zr", "4i", 0, 0.5, 0.1726], ["Al", "2g", 0, 0, 0.3365]], "relaxed_in": "r²SCAN", "starting_structure": "a calculated one from the Alexandria database"}, "values": {"plasma_frequency_eV": 2.89, "rms_fermi_velocity_1e5_m_per_s": 2.7, "resistivity_times_mean_free_path_1e-16_ohm_m2": 16.9, "lowest_plasma_frequency_eV": 2.38, "highest_plasma_frequency_eV": 3.11, "resistivity_times_mean_free_path_along_best_axis_1e-16_ohm_m2": 14.4, "resistivity_times_mean_free_path_along_worst_axis_1e-16_ohm_m2": 25.8}, "ground_state": {"method": "r²SCAN", "program": "dft", "energy_above_hull_meV_per_atom": 43, "magnetic_order": "none"}, "notes_on_the_results": {"notes": ["The plasma frequency is 3.11 eV in the ab plane and 2.38 along c, with a root mean square of 2.89. On their own k-mesh, these sums have 0.95 states per eV and atom at the Fermi level.", "The resistivity times λ is 14.4 × 10⁻¹⁶ Ω m² in the ab plane and 25.8 along c, with a harmonic mean of 16.9."]}, "run_times": {"this_property": ["r²SCAN single point with band energies, 9 runs (12 atoms, 243 k-points): from 9 s (bands at 44 k-points) to 45 s (bands at 1,320 k-points) on 16 vCPUs (AMD EPYC), summing to 2.9 min.", "BoltzTraP2, band interpolation and Boltzmann transport, 5 runs (12 atoms, 12 bands): from 2 s (44 irreducible k-points) to 16 s (1,320 irreducible k-points) on 4 vCPUs (AMD EPYC), summing to 30 s.", "Together these used 49 vCPU-minutes."]}}